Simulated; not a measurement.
{"formula": "Si(NH3)2F4·2NH3", "space_group": "Cmce", "property": "phonon spectrum", "method": {"name": "harmonic phonons by finite displacements in r²SCAN+rVV10", "program": "The DFT code for the forces and phonopy 4.13 for the interpolation, with our own scripts for the force constants and sums", "known_error": "In our tests of r²SCAN on insulators without moments, the highest optical frequency at Γ, without any longitudinal shift, was typically 1.3% from the measured one (91 crystals) and the entropy at 298 K 1.2% (62), with nine in ten within about 6 and 4%, but one soft polar mode was 30% too low."}, "notes": ["The force constants are from frozen waves at 6 distinct wavevectors, on a superlattice that is at least 10 Å across.", "The LO–TO splitting is from Born charges and ε∞ found by perturbation theory with r²SCAN.", "The optical frequencies at Γ are without the shift of the longitudinal modes.", "The sums over the modes are given whether or not the crystal survives to each temperature, and leave out anharmonicity and thermal expansion.", "The low modes, which move whole molecules or free atoms against one another, weren't tested against measurement.", "An instability between the calculated wavevectors could be missed, as could a weak one to a uniform strain.", "The Debye temperature is that of a Debye spectrum with the same mean frequency, and can lie far from the usual one, which rests on the sound waves.", "Wavevectors q are in the reciprocal axes of the conventional cell.", "The remaining notes are on the crystal's structure and ground state.", "In a crystal of molecules, the gap in r²SCAN+rVV10 was typically 35 to 45% narrower than by G₀W₀ in our tests."], "caution": "Some of these results are doubtful; see the notes after them.", "structure": {"cell": {"a": 6.957, "b": 8.023, "c": 12.805}, "sites": [["Si", "4a", 0, 0, 0], ["N", "8f", 0, 0.1062, 0.3049], ["N", "8f", 0, 0.1885, 0.0876], ["H", "8f", 0, 0.1536, 0.167], ["H", "8f", 0, 0.2168, 0.3435], ["H", "16g", 0.1171, 0.0423, 0.3304], ["H", "16g", 0.1177, 0.2379, 0.5757], ["F", "16g", 0.172, 0.087, 0.9238]], "relaxed_in": "r²SCAN+rVV10", "starting_structure": "a calculated one from the Materials Project"}, "values": {"has_imaginary_modes": null, "highest_frequency_cm-1": 3564, "optical_frequencies_at_gamma_cm-1": [32, 37, 39, 41, 68, 71, 94, 101, 105, 109, 113, 130, 133, 138, 141, 150, 158, 185, 190, 210, 213, 215, 217, 217, 245, 250, 251, 265, 273, 283, 292, 298, 307, 335, 347, 357, 360, 379, 380, 387, 387, 394, 397, 405, 407, 420, 430, 433, 437, 461, 463, 470, 480, 480, 482, 483, 491, 529, 540, 627, 629, 678, 681, 692, 694, 710, 744, 914, 916, 954, 958, 967, 973, 1013, 1028, 1147, 1165, 1186, 1186, 1461, 1461, 1469, 1477, 1639, 1644, 1644, 1646, 1664, 1668, 1669, 1671, 1687, 1693, 1694, 1694, 1701, 1703, 1706, 1707, 2801, 2807, 2813, 2891, 3398, 3401, 3402, 3404, 3447, 3447, 3448, 3450, 3454, 3455, 3455, 3455, 3554, 3554, 3555, 3555, 3556, 3556, 3556, 3556], "highest_longitudinal_frequency_at_gamma_cm-1": 3563, "frequencies_at_zone_boundary_cm-1": {"q = (0, 0, 1/2)": [20, 20, 22, 22, 41, 41, 48, 48, 89, 89, 97, 97, 112, 112, 134, 134, 136, 136, 155, 155, 186, 186, 212, 212, 216, 216, 233, 233, 251, 251, 267, 267, 291, 291, 310, 310, 340, 340, 367, 367, 371, 371, 387, 387, 402, 402, 404, 404, 423, 423, 440, 440, 469, 469, 470, 470, 482, 482, 488, 488, 535, 535, 628, 628, 680, 680, 693, 693, 744, 744, 915, 915, 956, 956, 970, 970, 1030, 1030, 1166, 1166, 1186, 1186, 1463, 1463, 1474, 1474, 1642, 1642, 1644, 1644, 1666, 1666, 1670, 1670, 1690, 1690, 1694, 1694, 1702, 1702, 1707, 1707, 2807, 2807, 2894, 2894, 3399, 3399, 3404, 3404, 3447, 3447, 3450, 3450, 3454, 3454, 3455, 3455, 3554, 3554, 3555, 3555, 3556, 3556, 3556, 3556], "q = (1/2, 1/2, 1/2)": [41, 41, 55, 55, 60, 60, 92, 92, 111, 111, 116, 116, 129, 129, 130, 130, 143, 143, 158, 158, 187, 187, 221, 221, 221, 221, 224, 224, 253, 253, 262, 262, 299, 299, 324, 324, 346, 346, 356, 356, 368, 368, 390, 390, 399, 399, 409, 409, 434, 434, 437, 437, 464, 464, 474, 474, 504, 504, 504, 504, 508, 508, 624, 624, 681, 681, 703, 703, 734, 734, 904, 904, 961, 961, 966, 966, 1000, 1000, 1158, 1158, 1168, 1168, 1467, 1467, 1473, 1473, 1642, 1642, 1648, 1648, 1671, 1671, 1672, 1672, 1680, 1680, 1684, 1684, 1711, 1711, 1716, 1716, 2812, 2812, 2813, 2813, 3404, 3404, 3404, 3404, 3446, 3446, 3447, 3447, 3456, 3456, 3464, 3464, 3554, 3554, 3554, 3554, 3559, 3559, 3563, 3563], "q = (1/2, 1/2, 0)": [42, 42, 53, 53, 65, 65, 90, 90, 110, 110, 114, 114, 125, 125, 133, 133, 148, 148, 158, 158, 185, 185, 220, 220, 222, 222, 224, 224, 254, 254, 263, 263, 298, 298, 325, 325, 343, 343, 358, 358, 367, 367, 389, 389, 401, 401, 414, 414, 423, 423, 443, 443, 463, 463, 475, 475, 502, 502, 505, 505, 508, 508, 624, 624, 681, 681, 704, 704, 733, 733, 905, 905, 960, 960, 968, 968, 1000, 1000, 1158, 1158, 1168, 1168, 1467, 1467, 1473, 1473, 1642, 1642, 1648, 1648, 1671, 1671, 1673, 1673, 1679, 1679, 1686, 1686, 1710, 1710, 1716, 1716, 2803, 2803, 2821, 2821, 3404, 3404, 3405, 3405, 3446, 3446, 3447, 3447, 3456, 3456, 3464, 3464, 3554, 3554, 3554, 3554, 3559, 3559, 3563, 3563], "q = (1, 0, 0)": [55, 65, 67, 68, 96, 98, 105, 109, 110, 115, 116, 123, 140, 140, 145, 148, 152, 157, 158, 158, 173, 190, 201, 207, 211, 233, 233, 242, 243, 245, 271, 272, 278, 278, 302, 311, 329, 333, 352, 364, 377, 387, 389, 390, 390, 395, 401, 401, 421, 427, 445, 447, 477, 478, 479, 480, 483, 491, 504, 505, 526, 529, 623, 624, 682, 688, 712, 715, 730, 733, 894, 897, 947, 949, 959, 961, 995, 995, 1148, 1155, 1161, 1166, 1466, 1472, 1473, 1479, 1644, 1655, 1657, 1658, 1661, 1667, 1673, 1680, 1686, 1687, 1688, 1689, 1701, 1702, 1706, 1706, 2800, 2805, 2807, 2813, 3404, 3405, 3418, 3420, 3445, 3446, 3446, 3448, 3452, 3452, 3457, 3457, 3553, 3553, 3554, 3554, 3560, 3560, 3563, 3564], "q = (1, 0, 1/2)": [62, 62, 66, 66, 96, 96, 108, 108, 114, 114, 115, 115, 139, 139, 149, 149, 155, 155, 157, 157, 181, 181, 199, 199, 233, 233, 233, 233, 242, 242, 272, 272, 278, 278, 306, 306, 331, 331, 356, 356, 389, 389, 389, 389, 391, 391, 398, 398, 426, 426, 445, 445, 477, 477, 482, 482, 485, 485, 505, 505, 528, 528, 623, 623, 685, 685, 714, 714, 732, 732, 896, 896, 948, 948, 960, 960, 995, 995, 1151, 1151, 1165, 1165, 1468, 1468, 1478, 1478, 1648, 1648, 1658, 1658, 1663, 1663, 1677, 1677, 1687, 1687, 1688, 1688, 1704, 1704, 1704, 1704, 2804, 2804, 2810, 2810, 3404, 3404, 3419, 3419, 3445, 3445, 3447, 3447, 3452, 3452, 3457, 3457, 3553, 3553, 3554, 3554, 3561, 3561, 3564, 3564]}, "dispersion_cm-1": {"(ζ, 0, 0)": {"ζ = 0": [0, 0, 0, 32, 37, 39, 41, 68, 71, 94, 101, 105, 109, 117, 130, 133, 138, "…", 3555, 3556, 3556, 3556, 3562], "ζ = 1/2*": [21, 46, 66, 73, 81, 83, 84, 90, 104, 107, 114, 117, 119, 128, 129, "…", 3555, 3559, 3559, 3562, 3563], "ζ = 1": [55, 65, 67, 68, 96, 98, 105, 109, 110, 115, 116, 123, 140, 140, 145, "…", 3554, 3560, 3561, 3563, 3564]}, "(0, ζ, 0)": {"ζ = 0": [0, 0, 0, 32, 37, 39, 41, 68, 71, 94, 101, 105, 109, 113, 130, 133, 138, "…", 3555, 3555, 3556, 3556, 3563], "ζ = 1/2*": [44, 49, 51, 53, 72, 80, 81, 83, 94, 100, 103, 116, 122, 124, 140, "…", 3554, 3554, 3558, 3559, 3560, 3563], "ζ = 1": [55, 65, 67, 68, 96, 98, 105, 109, 110, 115, 116, 123, 140, 140, 145, "…", 3554, 3560, 3561, 3563, 3564]}, "(0, 0, ζ)": {"ζ = 0": [0, 0, 0, 32, 37, 39, 41, 68, 71, 94, 101, 105, 109, 113, 130, 133, 138, "…", 3555, 3555, 3556, 3556, 3556, 3556], "ζ = 1/4*": [10, 11, 25, 28, 32, 40, 41, 65, 75, 95, 99, 100, 110, 113, 132, "…", 3554, 3555, 3555, 3556, 3556, 3556, 3556], "ζ = 1/2": [20, 20, 22, 22, 41, 41, 48, 48, 89, 89, 97, 97, 112, 112, 134, 134, 136, 136, 155, 155, 186, 186, 212, 212, 216, 216, 233, 233, 251, 251, "…", 3455, 3455, 3554, 3554, 3555, 3555, 3555, 3555, 3556, 3556]}}, "density_of_states": {"bin_width_cm-1": 200, "percent_of_modes": [18, 19, 13, 6, 5, 4, 0, 3, 13, 0, 0, 0, 0, 0, 3, 0, 0, 16]}, "mean_frequency_cm-1": 1180, "mean_frequency_by_element_cm-1": {"Si": 537, "N": 572, "H": 1720, "F": 331}, "debye_temperature_of_the_mean_frequency_K": 2264, "widest_gap_cm-1": 1084, "branch_groups": [{"branches": 20, "range_cm-1": [0, 163], "kinetic_energy_percent": {"N": 46, "F": 35, "H": 13}}, {"branches": 10, "range_cm-1": [173, 255], "kinetic_energy_percent": {"H": 44, "F": 29, "N": 26}}, {"branches": 32, "range_cm-1": [262, 540], "kinetic_energy_percent": {"H": 42, "F": 34, "N": 21}}, {"branches": 2, "range_cm-1": [621, 629], "kinetic_energy_percent": {"F": 75, "N": 20}}, {"branches": 6, "range_cm-1": [678, 751], "kinetic_energy_percent": {"Si": 51, "F": 31, "N": 13}}, {"branches": 2, "range_cm-1": [894, 916], "kinetic_energy_percent": {"H": 86, "N": 12}}, {"branches": 4, "range_cm-1": [947, 983], "kinetic_energy_percent": {"H": 81, "N": 12}}, {"branches": 2, "range_cm-1": [995, 1032], "kinetic_energy_percent": {"H": 79, "N": 12}}, {"branches": 4, "range_cm-1": [1147, 1186], "kinetic_energy_percent": {"H": 85, "N": 15}}, {"branches": 4, "range_cm-1": [1461, 1479], "kinetic_energy_percent": {"H": 86, "N": 13}}, {"branches": 16, "range_cm-1": [1639, 1716], "kinetic_energy_percent": {"H": 96}}, {"branches": 4, "range_cm-1": [2800, 2897], "kinetic_energy_percent": {"H": 93}}, {"branches": 4, "range_cm-1": [3398, 3420], "kinetic_energy_percent": {"H": 96}}, {"branches": 8, "range_cm-1": [3445, 3472], "kinetic_energy_percent": {"H": 95}}, {"branches": 8, "range_cm-1": [3553, 3564], "kinetic_energy_percent": {"H": 92}}], "zero_point_energy_meV_per_atom": 219.5, "vibrational_free_energy_meV_per_atom": {"50 K": 219, "100 K": 218, "200 K": 212, "298 K": 201, "600 K": 145, "1000 K": 34}, "vibrational_entropy_J_per_K_mol_atoms": {"50 K": 1.3, "100 K": 3.7, "200 K": 8.5, "298 K": 12.6, "600 K": 22.2, "1000 K": 31.1}, "isochoric_heat_capacity_J_per_K_mol_atoms": {"50 K": 2.2, "100 K": 5.0, "200 K": 9.1, "298 K": 11.5, "600 K": 15.8, "1000 K": 19.0}, "isochoric_specific_heat_at_298_K_J_per_g_K": 1.41, "mean_on_site_force_constant_N_per_m": {"Si": 604, "N": 827, "H": 265, "F": 168}, "rms_displacement_along_one_axis_at_298_K_Å": null, "rms_displacement_along_one_axis_at_0_K_Å": null, "rms_displacement_by_axis_at_298_K_Å": null}, "ground_state": {"method": "r²SCAN+rVV10", "program": "dft", "energy_above_hull_meV_per_atom": 0, "magnetic_order": "none"}, "notes_on_the_results": {"notes": ["No mode is imaginary at the wavevectors that were calculated. Between them the interpolation dips to 8i cm⁻¹ in a few modes, which is probably its own error. Calculated directly at q = (1/4, 0, 0), where it gave 8i, the lowest mode is 19 cm⁻¹.", "The mode of 20 cm⁻¹ at q = (0, 0, 1/2) is within the calculation's noise of zero, and so might be imaginary.", "The zone's boundary is listed only where a wave doubles the cell. The softest mode there has 47% of its kinetic energy on F, 30% on N and 16% on Si, and moves the atoms mostly along a.", "The displacements are unsettled and may be far off, and the sums at 50 to 200 K are less sure than the rest, since they rest on the longest waves, which the interpolation makes too soft.", "The dispersion's lines are in the reciprocal axes of the conventional cell, and run from Γ up to the wave that doubles the primitive cell. A point with * is interpolated, which is least sure for the lowest branches, and can make a real mode imaginary. At ζ = 0 the longitudinal modes have their shift for that direction. Here the interpolation may well make the lowest modes too soft. Only the lowest and the highest modes are listed, and … stands for the rest."]}, "run_times": {"this_property": ["r²SCAN+rVV10 single point, 176 runs: from 7 s (42 atoms, 64 k-points) to 2.8 min (336 atoms, 6 k-points) on 16 vCPUs, summing to 1.8 h.", "r²SCAN DFPT permittivity and Born charges with their ground state (42 atoms, 30 k-points, further k-points of its own for the field's response): 10 s on 16 vCPUs (Intel Xeon).", "phonopy, phonon spectrum and thermal properties from given force constants (42 atoms): 14 s on 4 vCPUs (AMD EPYC).", "phonopy, phonon density of states from given force constants (42 atoms): 4 s on 4 vCPUs (AMD EPYC).", "phonopy, phonon dispersion from given force constants (42 atoms): 3 s on 4 vCPUs (AMD EPYC).", "Together these used 29 vCPU-hours."]}}